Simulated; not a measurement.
{"formula": "WO3", "space_group": "P2_1/c", "property": "band gap under pressure", "method": {"name": "r²SCAN, from cells of slightly less and more volume with the shape and atoms relaxed, at 0 K", "program": "dft", "known_error": "In our tests of r²SCAN on nine mostly stiff crystals without moments, the gap's dE/d ln V was on average 1.0 eV from the measured one and its dE/dP 7 meV per GPa, though a soft crystal's error per GPa can be many times that."}, "notes": ["The slopes leave out spin–orbit coupling, which can change them.", "The remaining notes are on the crystal's structure and ground state.", "The gap in r²SCAN is typically 20 to 30% too narrow, by our tests."], "caution": "Some of these results are doubtful; see the notes after them.", "values": {"gap_slope_with_pressure_meV_per_GPa": null, "gap_slope_with_log_volume_eV": null, "least_direct_gap_slope_with_log_volume_eV": null, "hydrostatic_bulk_modulus_GPa": null}, "structure": {"cell": {"a": 3.879, "b": 7.634, "c": 7.402, "beta": 89.95}, "sites": [["W", "4e", 0.0525, 0.2189, 0.2511], ["O", "4e", -0.0016, 0.2849, 1.0018], ["O", "4e", 0.0054, 0.5094, 0.7144], ["O", "4e", 0.4937, 0.7378, 0.2504]], "relaxed_in": "r²SCAN", "starting_structure": "a calculated one from the Materials Project"}, "ground_state": {"method": "r²SCAN", "program": "dft", "energy_above_hull_meV_per_atom": 5, "band_gap_eV": 1.98, "band_gap_with_spin_orbit_eV": 1.91, "magnetic_order": "none"}, "notes_on_the_results": {"notes": ["Under pressure the cell's shape doesn't follow smoothly, so the numbers that follow may be far off, and don't count as results. With 2% less and more volume (steps of 0.02 in ln V), and the shape and atoms relaxed, the pressure changes by +1.54 and −1.33 GPa, which is a bulk modulus of 72.0 GPa. Each 1% of volume changes a by 0.17%, b by 0.65% and c by 0.18%, and the angles too. The r²SCAN gap changes by −20 meV when squeezed and by +55 meV when stretched. Those make no single slope. The squeezed side alone gives a dE/d ln V of 1.02 eV and the stretched side 2.76, and neither counts as a result. The least direct gap changes by −16 meV when squeezed and by +50 meV when stretched. Those make no single slope. The squeezed side alone gives a dE/d ln V of 0.78 eV and the stretched side 2.48, and neither counts as a result.", "The remaining notes are on the crystal's structure and ground state.", "The crystal lies 5 meV per atom above another structure of this formula, a measured one (COD 2106293) in space group P-1."]}, "run_times": {"this_property": ["r²SCAN relaxation in a fixed cell, 9 runs (16 atoms, 192 k-points): from 25 s to 86 s (both of those: 7 steps) on 16 vCPUs, summing to 5.5 min.", "r²SCAN single point with band energies, 3 runs (16 atoms, 54 k-points, bands at 68 k-points): 4 to 10 s each on 16 vCPUs (AMD EPYC), summing to 18 s.", "Together these used 92 vCPU-minutes."]}}